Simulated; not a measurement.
{"material": "amorphous SiO₂/largely crystalline HfO₂ with an oxide layer of 75% Y and 25% Nb", "family": "dipole layers between amorphous silica and largely crystalline hafnia", "design": {"dopant": "Nb", "codopant": "Y", "share": 75}, "added_cations_1e14_per_cm2": {"Nb": 1.81, "Y": 5.44}, "method": "Learned potentials made this structure. NEP89 quenched the two films, and PET-MAD relaxed them, and then, with every mass set to 25 u, melted the middle of the stack at 5000 K, held it at 3200 K for 4.5 ps, cooled it to 1400 K in 9 ps and then to 100 K, and relaxed it. r²SCAN at 500 eV (PAW, Γ point, dipole correction) then relaxed it for up to 12 steps, towards 0.12 eV/Å. Atoms tagged 0 stayed where the potentials put them, and those tagged 2 moved as one body. The undoped stacks' and crystalline oxides' values were calculated beforehand in the DFT code, with the same PAW files. A threshold shift is the vacuum step of a blank, which is the same stack with a layer of HfO₂, less this stack's.", "check_against_measurements": "This method missed its check: for six elements, differences between mean shifts were 0.32 V off, where 0.25 was allowed and predicting no change gives 0.44. That supports a large change's direction, and not its size. The other quantities are unchecked. No measured shift was compared for Nb. Measured with Y alone, in other stacks: −0.14 V for 0.1 nm of its oxide, and −0.22 V for 0.7 nm (Zheng et al., IEEE Transactions on Electron Devices, 2022).", "limits": "There is no silicon channel, gate metal or fixed charge, and the layer was put at the interface by hand. The potentials have no explicit long-range electrostatics. PET-MAD's energies favour large dipoles more than r²SCAN's do, so it probably exaggerates differences between layers. The slab's free faces can set its gap. The melt's height is fixed by an assumed volume for each oxide, which the added thickness mostly repeats.", "note": "This is one small glass. Its step scatters from glass to glass by 0.6 to 1.2 V, depending on the layer, so only the mean of many is a prediction. A state's shares are as the DFT code divides it among the atoms, and another division would give other shares.", "zero_of_the_shifts": "The blank only adds HfO₂ to HfO₂, which should shift nothing, yet its vacuum step lies 0.26 ± 0.05 V from that of the stack with no layer, for an unknown cause. So the zero of these shifts is unsure by about that much, and those from the blank were mostly more negative than the measured ones.", "threshold_shift_of_all_cells_V": {"mean": -0.374, "standard_error": 0.071, "cells": 128, "mean_from_the_stack_with_no_layer": -0.109}, "r2SCAN": {"vacuum_step_hafnia_less_silica_eV": -1.115, "slab_gap_eV": 3.558, "highest_filled_state_shares": {"Si": 0.0, "O": 0.95, "Hf": 0.05, "Y": 0.0, "Nb": 0.0}, "lowest_empty_state_shares": {"Si": 0.01, "O": 0.29, "Hf": 0.02, "Y": 0.03, "Nb": 0.65}, "threshold_shift_V": -0.977, "largest_force_left_eV_per_angstrom": 0.069, "dopants": {"Nb": {"effective_coordination_number": 4.41, "oxygen_bond_angstrom": 1.915, "share_of_its_oxygens_on_Si": 0.1, "share_of_its_oxygens_on_Hf": 0.5}, "Y": {"effective_coordination_number": 4.54, "oxygen_bond_angstrom": 2.229, "share_of_its_oxygens_on_Si": 0.19, "share_of_its_oxygens_on_Hf": 0.52}}, "Si_O_Si_bridges": 47, "oxygens_on_one_Si": 3, "O_O_bonds": 0}, "structure_from_the_learned_potentials": {"cell_angstrom": [10.5, 10.5, 29.0], "elements": "Si O Si Si Si O O O O Si O O Si O O O O O Si O O Si O O Si Si O Si O Si O O O O Si O O Si O Si O O O Si Si O Si Si Si O Si O O O Si O O O O O O O O Si O O O O O Si O O O Hf Hf Hf Hf Hf Hf O Hf O Hf O O O O O Hf Hf O O O O Hf O O O Hf O O O O O Hf O O O O Hf Hf Hf Hf O O O O O O O O Hf O Hf O O O Hf O O O O Hf O O O O Hf O Hf O O Hf O O O O O Y Y Y O O O O Y O Nb Y O Y O O Nb O O", "tags": "1111011000111011111000110010011000100100011110010011110001100100001101111212212111112121222112222111121212112122121122111121122111221122222212221111111111111111111111", "positions_angstrom": [[9.267, 8.725, 11.674], [1.57, 7.31, 16.573], [6.488, 7.645, 11.698], [2.267, 7.264, 9.36], [8.864, 7.868, 6.178], [10.186, 2.142, 11.788], [1.698, 5.977, 10.243], [5.533, 2.681, 6.516], [7.373, 4.471, 5.876], [2.384, 2.802, 8.732], [2.978, 9.627, 12.545], [9.244, 3.911, 10.117], [5.098, 4.863, 11.513], [10.433, 10.126, 8.407], [4.464, 10.066, 10.301], [9.095, 1.396, 9.618], [9.119, 8.409, 10.074], [3.388, 1.821, 9.536], [7.99, 7.554, 9.26], [9.747, 3.645, 5.227], [7.304, 3.575, 8.32], [9.928, 2.061, 5.607], [5.914, 6.163, 12.115], [9.056, 10.24, 12.19], [4.35, 5.27, 8.636], [6.373, 3.944, 7.026], [2.272, 8.46, 10.445], [0.784, 9.171, 7.395], [3.167, 4.187, 8.517], [2.104, 5.545, 11.81], [9.814, 6.204, 14.662], [6.188, 0.344, 5.497], [8.029, 0.079, 7.342], [1.421, 7.861, 8.08], [10.079, 2.552, 10.241], [2.064, 2.247, 7.268], [4.922, 0.519, 7.85], [6.082, 1.953, 11.764], [10.311, 8.581, 6.258], [8.949, 4.845, 6.009], [3.718, 6.763, 8.715], [3.523, 4.736, 11.803], [8.004, 7.861, 12.334], [8.502, 4.558, 8.861], [4.703, 0.893, 9.412], [1.906, 10.106, 6.711], [2.13, 1.106, 6.135], [9.083, 1.285, 12.65], [5.07, 1.144, 6.35], [5.334, 5.141, 7.367], [4.455, 9.954, 11.921], [5.455, 8.727, 12.338], [5.946, 1.671, 10.156], [8.045, 5.963, 9.472], [7.746, 10.481, 5.737], [3.649, 1.097, 5.551], [9.071, 6.394, 5.504], [5.279, 4.942, 9.915], [5.721, 3.495, 12.111], [9.815, 1.931, 7.236], [0.899, 1.515, 5.136], [5.054, 0.882, 12.485], [9.45, 4.824, 7.566], [9.256, 0.728, 8.175], [8.181, 7.773, 7.664], [7.981, 8.925, 5.297], [1.008, 4.746, 12.637], [7.575, 1.807, 12.35], [8.751, 1.072, 5.02], [1.94, 8.407, 12.086], [6.61, 7.911, 10.08], [1.02, 2.81, 9.586], [1.775, 6.303, 20.32], [7.037, 9.162, 23.551], [5.353, 7.548, 18.426], [8.787, 6.577, 22.452], [5.284, 1.326, 22.45], [3.514, 5.025, 19.836], [5.284, 6.575, 22.453], [5.302, 6.311, 20.223], [6.981, 4.869, 19.856], [5.307, 1.106, 20.318], [8.73, 2.891, 17.719], [3.396, 3.643, 18.105], [1.783, 10.456, 23.921], [6.8, 3.594, 18.055], [0.04, 5.169, 21.973], [1.816, 3.81, 20.18], [0.036, 9.164, 23.552], [1.784, 6.576, 22.457], [0.032, 10.418, 21.968], [1.754, 1.08, 20.366], [2.706, 0.143, 15.632], [3.533, 10.413, 21.966], [0.036, 3.912, 23.554], [7.036, 2.439, 22.162], [1.783, 2.762, 23.977], [5.194, 3.792, 20.025], [8.82, 7.581, 18.772], [3.984, 9.099, 17.77], [8.696, 3.79, 19.74], [8.786, 8.013, 23.979], [3.595, 5.389, 14.996], [5.284, 10.454, 23.922], [7.073, 10.257, 19.835], [0.036, 7.694, 22.162], [5.639, 9.887, 15.563], [9.582, 1.706, 14.12], [8.783, 10.455, 23.926], [3.641, 10.13, 19.877], [8.786, 1.326, 22.452], [3.536, 9.162, 23.55], [0.006, 10.277, 19.766], [1.785, 8.016, 23.98], [5.29, 9.011, 20.004], [8.786, 9.032, 20.175], [7.037, 10.412, 21.966], [3.534, 7.688, 22.164], [7.14, 6.222, 18.336], [7.132, 8.814, 18.281], [8.891, 1.161, 16.792], [5.267, 2.342, 18.553], [0.035, 2.446, 22.159], [1.813, 2.339, 18.776], [8.739, 6.251, 20.373], [7.036, 7.689, 22.163], [8.782, 5.204, 23.924], [1.606, 7.478, 18.626], [8.816, 1.011, 20.129], [10.458, 8.778, 18.332], [5.285, 2.762, 23.976], [3.531, 5.161, 21.97], [10.472, 4.806, 19.89], [8.686, 7.616, 16.619], [7.033, 5.163, 21.968], [3.534, 2.439, 22.163], [5.283, 5.203, 23.926], [3.534, 3.91, 23.554], [8.787, 2.763, 23.979], [1.782, 1.328, 22.448], [0.29, 8.393, 12.078], [5.286, 8.013, 23.977], [7.035, 3.91, 23.552], [1.785, 5.205, 23.933], [6.532, 0.781, 18.109], [0.162, 3.428, 18.266], [10.459, 6.225, 18.484], [0.687, 0.81, 18.067], [7.728, 9.85, 16.393], [7.491, 5.95, 16.142], [3.484, 7.368, 15.326], [1.292, 2.902, 15.506], [5.536, 7.075, 16.413], [4.815, 2.029, 16.42], [1.942, 9.054, 19.866], [3.308, 3.562, 15.83], [3.532, 1.05, 18.39], [0.11, 7.744, 15.344], [10.344, 3.975, 14.298], [2.583, 6.961, 12.506], [0.415, 0.803, 15.791], [9.763, 9.471, 15.265], [1.51, 8.246, 14.259], [4.274, 0.16, 16.529], [8.747, 4.086, 16.137], [3.488, 6.518, 18.391]]}, "structure_after_r2SCAN": {"cell_angstrom": [10.5, 10.5, 29.0], "elements": "Si O Si Si Si O O O O Si O O Si O O O O O Si O O Si O O Si Si O Si O Si O O O O Si O O Si O Si O O O Si Si O Si Si Si O Si O O O Si O O O O O O O O Si O O O O O Si O O O Hf Hf Hf Hf Hf Hf O Hf O Hf O O O O O Hf Hf O O O O Hf O O O Hf O O O O O Hf O O O O Hf Hf Hf Hf O O O O O O O O Hf O Hf O O O Hf O O O O Hf O O O O Hf O Hf O O Hf O O O O O Y Y Y O O O O Y O Nb Y O Y O O Nb O O", "tags": "1111011000111011111000110010011000100100011110010011110001100100001101111212212111112121222112222111121212112122121122111121122111221122222212221111111111111111111111", "positions_angstrom": [[9.268, 8.623, 11.602], [1.542, 7.166, 16.15], [6.442, 7.642, 11.644], [2.264, 7.268, 9.381], [8.864, 7.868, 6.178], [10.134, 2.185, 11.781], [1.726, 5.932, 10.214], [5.533, 2.681, 6.516], [7.373, 4.471, 5.876], [2.384, 2.802, 8.732], [2.972, 9.616, 12.506], [9.254, 3.942, 10.107], [5.127, 4.826, 11.481], [10.433, 10.126, 8.407], [4.454, 10.042, 10.258], [9.09, 1.417, 9.608], [9.082, 8.371, 10.009], [3.362, 1.803, 9.538], [7.939, 7.532, 9.231], [9.747, 3.645, 5.227], [7.304, 3.575, 8.32], [9.928, 2.061, 5.607], [5.882, 6.159, 12.093], [9.18, 10.178, 12.019], [4.35, 5.27, 8.636], [6.373, 3.944, 7.026], [2.234, 8.395, 10.53], [0.784, 9.171, 7.395], [3.167, 4.187, 8.517], [2.154, 5.476, 11.75], [9.824, 6.126, 14.279], [6.188, 0.344, 5.497], [8.029, 0.079, 7.342], [1.421, 7.861, 8.08], [10.075, 2.578, 10.221], [2.064, 2.247, 7.268], [4.922, 0.519, 7.85], [6.06, 1.923, 11.712], [10.311, 8.581, 6.258], [8.949, 4.845, 6.009], [3.718, 6.763, 8.715], [3.555, 4.635, 11.731], [7.954, 7.85, 12.275], [8.492, 4.563, 8.851], [4.677, 0.884, 9.398], [1.906, 10.106, 6.711], [2.13, 1.106, 6.135], [9.061, 1.187, 12.538], [5.07, 1.144, 6.35], [5.334, 5.141, 7.367], [4.416, 9.941, 11.878], [5.426, 8.719, 12.294], [5.919, 1.681, 10.108], [7.981, 5.947, 9.457], [7.746, 10.481, 5.737], [3.649, 1.097, 5.551], [9.071, 6.394, 5.504], [5.31, 4.927, 9.89], [5.809, 3.486, 12.093], [9.815, 1.931, 7.236], [0.899, 1.515, 5.136], [4.995, 0.892, 12.422], [9.45, 4.824, 7.566], [9.256, 0.728, 8.175], [8.181, 7.773, 7.664], [7.981, 8.925, 5.297], [1.068, 4.637, 12.533], [7.541, 1.647, 12.259], [8.751, 1.072, 5.02], [1.892, 8.335, 12.232], [6.552, 7.902, 10.03], [1.02, 2.813, 9.586], [1.792, 6.264, 19.899], [7.046, 9.12, 23.134], [5.37, 7.494, 18.014], [8.796, 6.536, 22.035], [5.294, 1.284, 22.032], [3.532, 4.972, 19.414], [5.294, 6.534, 22.036], [5.32, 6.267, 19.797], [6.991, 4.806, 19.462], [5.324, 1.057, 19.911], [8.763, 2.786, 17.421], [3.424, 3.564, 17.696], [1.793, 10.415, 23.503], [6.844, 3.476, 17.732], [0.049, 5.128, 21.555], [1.85, 3.766, 19.782], [0.045, 9.123, 23.134], [1.794, 6.534, 22.039], [0.042, 10.377, 21.55], [1.768, 1.034, 19.959], [2.772, 0.333, 15.286], [3.543, 10.372, 21.548], [0.045, 3.871, 23.136], [7.046, 2.398, 21.744], [1.792, 2.721, 23.56], [5.19, 3.75, 19.642], [8.845, 7.513, 18.362], [3.996, 9.034, 17.341], [8.721, 3.75, 19.392], [8.796, 7.972, 23.562], [3.721, 5.16, 14.703], [5.294, 10.413, 23.505], [7.072, 10.187, 19.411], [0.046, 7.653, 21.744], [5.66, 9.854, 15.12], [9.496, 1.558, 14.026], [8.793, 10.414, 23.509], [3.647, 10.081, 19.471], [8.796, 1.285, 22.034], [3.545, 9.121, 23.133], [0.02, 10.221, 19.346], [1.795, 7.974, 23.563], [5.297, 8.952, 19.584], [8.808, 8.984, 19.744], [7.047, 10.371, 21.549], [3.544, 7.647, 21.747], [7.154, 6.141, 17.92], [7.159, 8.723, 17.868], [8.89, 1.02, 16.568], [5.259, 2.295, 18.168], [0.044, 2.405, 21.741], [1.838, 2.304, 18.377], [8.748, 6.21, 19.959], [7.046, 7.647, 21.745], [8.792, 5.163, 23.506], [1.632, 7.418, 18.206], [8.806, 0.977, 19.67], [10.48, 8.719, 17.881], [5.295, 2.721, 23.558], [3.541, 5.12, 21.553], [10.5, 4.76, 19.493], [8.737, 7.489, 16.211], [7.042, 5.121, 21.55], [3.544, 2.398, 21.745], [5.293, 5.162, 23.508], [3.543, 3.869, 23.136], [8.796, 2.722, 23.562], [1.792, 1.286, 22.031], [0.22, 8.12, 12.016], [5.295, 7.972, 23.559], [7.045, 3.869, 23.134], [1.795, 5.164, 23.515], [6.408, 0.621, 17.675], [0.171, 3.371, 17.913], [10.485, 6.167, 18.079], [0.72, 0.751, 17.699], [7.71, 9.798, 15.986], [7.466, 5.839, 15.755], [3.52, 7.142, 14.933], [1.205, 2.787, 15.274], [5.569, 7.02, 15.994], [4.913, 1.999, 16.052], [1.954, 9.004, 19.436], [3.291, 3.301, 15.366], [3.535, 0.991, 17.995], [0.036, 7.64, 15.025], [10.278, 3.814, 14.052], [2.662, 6.862, 12.507], [0.448, 0.658, 15.504], [9.721, 9.368, 14.891], [1.541, 8.343, 13.984], [4.351, 0.122, 16.154], [8.736, 3.989, 15.815], [3.505, 6.46, 17.958]]}, "run_times": ["melt and quench of 2 cells with the learned potential PET-MAD, 64 runs (166 atoms): 2,129 to 5,341 s each on 4 vCPUs (AMD EPYC, Intel Xeon).", "r²SCAN relaxation, 128 runs (166 atoms): 112 to 781 s each on 16 vCPUs (AMD EPYC, Intel Xeon).", "HSE06 single point, 4 runs (166 atoms): 390 to 720 s each on 16 vCPUs (AMD EPYC, Intel Xeon)."]}